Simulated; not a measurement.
{"series": "Ions by the loss of F from HfHFₙ, in the gas", "what_changes": "the number of F ligands, n", "about": "These values are gathered from the members' own records, and the series may have further members that aren't given here. A pair of members is compared in the methods that have both. The methods disagree on it if two put it in opposite orders, each by more than any stated margin, and it's otherwise too close to tell if one is within that margin. Signs are counted likewise. A percentage is null where the mean size is within the margin. Agreement between methods doesn't show that they're right.", "quantities": [{"quantity": "the threshold at 0 K of dissociative attachment, with the electron on what is lost, in eV", "methods_and_checks": ["A threshold is the least energy that an electron has to bring for the parts at rest, with no barrier or resonance calculated, and a negative one means that the step gives out energy. Single points in PySCF, in a triple-zeta basis with diffuse functions (quadruple zeta for CCSD(T)), on ωB97X-D3(BJ) structures, with a shared spin–orbit shift and, unless the value is vertical, zero-point energy. A member may never have been made. Each ion has the lowest form that any start reached. Other isomers weren't searched for, and may lie lower. Thresholds of attachment aren't checked against measurements."], "members": [{"member": "e⁻ + HfHF → HfH + F⁻", "note": "In ωB97M-V, HfHF is a mixture of spins (⟨S²⟩ is 0.15, against 0.00 for a pure singlet), and no energy is corrected for that.", "ωB97M-V": 3.42, "PBE0-D3(BJ)": 3.53, "r²SCAN-D4": 3.62, "B2GP-PLYP-D3(BJ)": 3.41, "CCSD(T)": 3.43}, {"member": "e⁻ + HfHF2 → HfHF + F⁻", "note": "In ωB97M-V, HfHF is a mixture of spins (⟨S²⟩ is 0.15, against 0.00 for a pure singlet), and no energy is corrected for that.", "ωB97M-V": 3.62, "PBE0-D3(BJ)": 3.75, "r²SCAN-D4": 3.89, "B2GP-PLYP-D3(BJ)": 3.75, "CCSD(T)": 3.62}, {"member": "e⁻ + HfHF3 → HfHF2 + F⁻", "ωB97M-V": 3.8, "PBE0-D3(BJ)": 3.75, "r²SCAN-D4": 3.82, "B2GP-PLYP-D3(BJ)": 3.77, "CCSD(T)": 3.81}], "agreement": {"margin": 0.05, "all methods": {"on_each_member's_sign": {"agree": 3, "disagree": 0}, "on_each_pair's_order": {"agree": 2, "disagree": 1}}, "PBE0-D3(BJ) against ωB97M-V": {"on_each_member's_sign": {"agree": 3, "disagree": 0}, "on_each_pair's_order": {"agree": 2, "disagree": 0, "too_close_to_tell": 1}, "mean_difference": 0.0633, "mean_absolute_difference_as_percent_of_the_mean_size": 2.7, "mean_absolute_difference_in_changes_between_members_as_percent_of_their_mean_size": 47.4}, "r²SCAN-D4 against ωB97M-V": {"on_each_member's_sign": {"agree": 3, "disagree": 0}, "on_each_pair's_order": {"agree": 2, "disagree": 1}, "mean_difference": 0.163, "mean_absolute_difference_as_percent_of_the_mean_size": 4.5, "mean_absolute_difference_in_changes_between_members_as_percent_of_their_mean_size": 65.8}, "B2GP-PLYP-D3(BJ) against ωB97M-V": {"on_each_member's_sign": {"agree": 3, "disagree": 0}, "on_each_pair's_order": {"agree": 2, "disagree": 0, "too_close_to_tell": 1}, "mean_difference": 0.03, "mean_absolute_difference_as_percent_of_the_mean_size": 1.6, "mean_absolute_difference_in_changes_between_members_as_percent_of_their_mean_size": 42.1}, "CCSD(T) against ωB97M-V": {"on_each_member's_sign": {"agree": 3, "disagree": 0}, "on_each_pair's_order": {"agree": 3, "disagree": 0}, "mean_difference": 0.00667, "mean_absolute_difference_as_percent_of_the_mean_size": 0.2, "mean_absolute_difference_in_changes_between_members_as_percent_of_their_mean_size": 2.6}}}, {"quantity": "the threshold at 0 K of dissociative ionisation, in eV", "methods_and_checks": ["A threshold is the least energy that an electron has to bring for the parts at rest, with no barrier or resonance calculated, and a negative one means that the step gives out energy. Single points in PySCF, in a triple-zeta basis with diffuse functions (quadruple zeta for CCSD(T)), on ωB97X-D3(BJ) structures, with a shared spin–orbit shift and, unless the value is vertical, zero-point energy. A member may never have been made. Each ion has the lowest form that any start reached. Other isomers weren't searched for, and may lie lower. The check that follows covers only the members that are marked as within it. On 16 measured thresholds of dissociative ionisation (of halomethanes, three hydrides and three carbonyls), ωB97M-V is off by a mean of 0.25 eV (2.1%), which passes the limit of 3% that was set beforehand, as do its trends."], "members": [{"member": "e⁻ + HfHF → HfH⁺ + F + 2 e⁻", "note": "In ωB97M-V, HfHF is a mixture of spins (⟨S²⟩ is 0.15, against 0.00 for a pure singlet), and no energy is corrected for that. In ωB97M-V, HfH⁺ is a mixture of spins (⟨S²⟩ is 0.50, against 0.00 for a pure singlet), and no energy is corrected for that.", "ωB97M-V": 13.53, "PBE0-D3(BJ)": 13.49, "r²SCAN-D4": 13.69, "B2GP-PLYP-D3(BJ)": 13.52, "CCSD(T)": 13.63}, {"member": "e⁻ + HfHF2 → HfHF⁺ + F + 2 e⁻", "ωB97M-V": 14.17, "PBE0-D3(BJ)": 14.09, "r²SCAN-D4": 14.28, "B2GP-PLYP-D3(BJ)": 14.19, "CCSD(T)": 14.22}, {"member": "e⁻ + HfHF3 → HfHF2⁺ + F + 2 e⁻", "ωB97M-V": 14.79, "PBE0-D3(BJ)": 14.67, "r²SCAN-D4": 14.83, "B2GP-PLYP-D3(BJ)": 14.82, "CCSD(T)": 14.84}], "agreement": {"margin": 0.05, "all methods": {"on_each_member's_sign": {"agree": 3, "disagree": 0}, "on_each_pair's_order": {"agree": 3, "disagree": 0}}, "PBE0-D3(BJ) against ωB97M-V": {"on_each_member's_sign": {"agree": 3, "disagree": 0}, "on_each_pair's_order": {"agree": 3, "disagree": 0}, "mean_difference": -0.08, "mean_absolute_difference_as_percent_of_the_mean_size": 0.6, "mean_absolute_difference_in_changes_between_members_as_percent_of_their_mean_size": 6.3}, "r²SCAN-D4 against ωB97M-V": {"on_each_member's_sign": {"agree": 3, "disagree": 0}, "on_each_pair's_order": {"agree": 3, "disagree": 0}, "mean_difference": 0.103, "mean_absolute_difference_as_percent_of_the_mean_size": 0.7, "mean_absolute_difference_in_changes_between_members_as_percent_of_their_mean_size": 9.5}, "B2GP-PLYP-D3(BJ) against ωB97M-V": {"on_each_member's_sign": {"agree": 3, "disagree": 0}, "on_each_pair's_order": {"agree": 3, "disagree": 0}, "mean_difference": 0.0133, "mean_absolute_difference_as_percent_of_the_mean_size": 0.1, "mean_absolute_difference_in_changes_between_members_as_percent_of_their_mean_size": 3.2}, "CCSD(T) against ωB97M-V": {"on_each_member's_sign": {"agree": 3, "disagree": 0}, "on_each_pair's_order": {"agree": 3, "disagree": 0}, "mean_difference": 0.0667, "mean_absolute_difference_as_percent_of_the_mean_size": 0.5, "mean_absolute_difference_in_changes_between_members_as_percent_of_their_mean_size": 4.0}}}, {"quantity": "the threshold at 0 K of dissociative attachment, with the electron on what remains, in eV", "methods_and_checks": ["A threshold is the least energy that an electron has to bring for the parts at rest, with no barrier or resonance calculated, and a negative one means that the step gives out energy. Single points in PySCF, in a triple-zeta basis with diffuse functions (quadruple zeta for CCSD(T)), on ωB97X-D3(BJ) structures, with a shared spin–orbit shift and, unless the value is vertical, zero-point energy. A member may never have been made. Each ion has the lowest form that any start reached. Other isomers weren't searched for, and may lie lower. Thresholds of attachment aren't checked against measurements."], "members": [{"member": "e⁻ + HfHF → HfH⁻ + F", "note": "In ωB97M-V, HfHF is a mixture of spins (⟨S²⟩ is 0.15, against 0.00 for a pure singlet), and no energy is corrected for that.", "ωB97M-V": 6.54, "PBE0-D3(BJ)": 6.29, "r²SCAN-D4": 6.4, "B2GP-PLYP-D3(BJ)": 6.53, "CCSD(T)": 6.46}, {"member": "e⁻ + HfHF2 → HfHF⁻ + F", "ωB97M-V": 6.3, "PBE0-D3(BJ)": 6.26, "r²SCAN-D4": 6.47, "B2GP-PLYP-D3(BJ)": 6.42, "CCSD(T)": 6.23}, {"member": "e⁻ + HfHF3 → HfHF2⁻ + F", "ωB97M-V": 6.27, "PBE0-D3(BJ)": 6.17, "r²SCAN-D4": 6.38, "B2GP-PLYP-D3(BJ)": 6.25, "CCSD(T)": 6.15}], "agreement": {"margin": 0.05, "all methods": {"on_each_member's_sign": {"agree": 3, "disagree": 0}, "on_each_pair's_order": {"agree": 0, "disagree": 1, "too_close_to_tell": 2}}, "PBE0-D3(BJ) against ωB97M-V": {"on_each_member's_sign": {"agree": 3, "disagree": 0}, "on_each_pair's_order": {"agree": 1, "disagree": 0, "too_close_to_tell": 2}, "mean_difference": -0.13, "mean_absolute_difference_as_percent_of_the_mean_size": 2.0, "mean_absolute_difference_in_changes_between_members_as_percent_of_their_mean_size": 77.8}, "r²SCAN-D4 against ωB97M-V": {"on_each_member's_sign": {"agree": 3, "disagree": 0}, "on_each_pair's_order": {"agree": 0, "disagree": 1, "too_close_to_tell": 2}, "mean_difference": 0.0467, "mean_absolute_difference_as_percent_of_the_mean_size": 2.2, "mean_absolute_difference_in_changes_between_members_as_percent_of_their_mean_size": 114.8}, "B2GP-PLYP-D3(BJ) against ωB97M-V": {"on_each_member's_sign": {"agree": 3, "disagree": 0}, "on_each_pair's_order": {"agree": 2, "disagree": 0, "too_close_to_tell": 1}, "mean_difference": 0.03, "mean_absolute_difference_as_percent_of_the_mean_size": 0.8, "mean_absolute_difference_in_changes_between_members_as_percent_of_their_mean_size": 51.9}, "CCSD(T) against ωB97M-V": {"on_each_member's_sign": {"agree": 3, "disagree": 0}, "on_each_pair's_order": {"agree": 2, "disagree": 0, "too_close_to_tell": 1}, "mean_difference": -0.09, "mean_absolute_difference_as_percent_of_the_mean_size": 1.4, "mean_absolute_difference_in_changes_between_members_as_percent_of_their_mean_size": 18.5}}}]}